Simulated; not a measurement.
{"formula": "USi2", "space_group": "I4_1/amd", "property": "magnetic order and moments", "units": {"net spin moment": "μB per formula unit", "spin moment of U": "μB"}, "notes": ["An atom's calculated moment is the spin within a sphere whose radius is about 0.4 of its shortest bond. That isn't what is measured: in an ionic crystal it leaves out part of the ion's spin, a tenth in one test. So no difference from a measured moment is worked out.", "A ground state's magnetic order is among collinear orders.", "A ground state's net spin moment is of the spins alone.", "A ground state's spin moment of U is of the spin within an atomic sphere.", "A hybrid's magnetic order is among a few collinear orders from r²SCAN's search.", "The starting structure is a calculated one from the Materials Project, with 6 atoms in the primitive cell.", "Real samples usually lack some of their Si. This is the ideal structure, with none missing.", "Each ground state has the lowest of a few collinear magnetic orders, which needn't be the real crystal's.", "A method without structure_from relaxed the crystal itself. Its time sums all of its runs on this crystal, with any search of magnetic orders. A method with structure_from starts from that ground state, whose runs its time leaves out, and so does one with relaxed_again_from, which then relaxes the crystal by its own method. Runs on elements and free atoms, which many crystals share, are mostly left out too. Machines differ, so like runs' times can differ severalfold. K-points are counted before symmetry."], "calculated": {"the local density approximation": [{"method": "LDA", "program": "our DFT code", "qualified_as": {"net spin moment": "in its own antiferromagnetic order"}, "values": {"magnetic order": "antiferromagnetic", "net spin moment": 0.0, "spin moment of U": 1.15}, "vCPU_hours": 0.36, "longest_run": "Our DFT code, LDA single point with band energies (6 atoms, 972 k-points, bands at 184 k-points, spin-polarised): 41 s on 4 vCPUs (AMD EPYC)"}], "GGAs": [{"method": "BLYP", "program": "our DFT code", "qualified_as": {"net spin moment": "in its own antiferromagnetic order"}, "values": {"magnetic order": "antiferromagnetic", "net spin moment": 0.0, "spin moment of U": 1.9}, "vCPU_hours": 0.41, "longest_run": "Our DFT code, BLYP single point with band energies (6 atoms, 800 k-points, bands at 172 k-points, spin-polarised): 38 s on 4 vCPUs (AMD EPYC)"}, {"method": "PBE", "program": "VASP 6.6.1", "qualified_as": {"net spin moment": "in its own antiferromagnetic order"}, "values": {"magnetic order": "antiferromagnetic", "net spin moment": 0.0, "spin moment of U": 1.62}}, {"method": "PBE", "program": "our DFT code", "qualified_as": {"net spin moment": "in its own antiferromagnetic order"}, "values": {"magnetic order": "antiferromagnetic", "net spin moment": 0.0, "spin moment of U": 1.66}, "vCPU_hours": 0.45, "longest_run": "Our DFT code, PBE single point with band energies (6 atoms, 800 k-points, bands at 184 k-points, spin-polarised): 36 s on 4 vCPUs (AMD EPYC)"}, {"method": "PBEsol", "program": "our DFT code", "qualified_as": {"net spin moment": "in its own antiferromagnetic order"}, "values": {"magnetic order": "antiferromagnetic", "net spin moment": 0.0, "spin moment of U": 1.43}, "vCPU_hours": 0.36, "longest_run": "Our DFT code, PBEsol single point with band energies (6 atoms, 972 k-points, bands at 184 k-points, spin-polarised): 44 s on 4 vCPUs (AMD EPYC)"}, {"method": "revPBE", "program": "our DFT code", "qualified_as": {"net spin moment": "in its own antiferromagnetic order"}, "values": {"magnetic order": "antiferromagnetic", "net spin moment": 0.0, "spin moment of U": 1.75}, "vCPU_hours": 0.43, "longest_run": "Our DFT code, revPBE single point with band energies (6 atoms, 800 k-points, bands at 184 k-points, spin-polarised): 43 s on 4 vCPUs (AMD EPYC)"}, {"method": "RPBE", "program": "our DFT code", "qualified_as": {"net spin moment": "in its own antiferromagnetic order"}, "values": {"magnetic order": "antiferromagnetic", "net spin moment": 0.0, "spin moment of U": 1.78}, "vCPU_hours": 0.36, "longest_run": "Our DFT code, RPBE single point with band energies (6 atoms, 800 k-points, bands at 184 k-points, spin-polarised): 35 s on 4 vCPUs (AMD EPYC)"}], "GGAs with dispersion forces": [{"method": "BEEF-vdW", "program": "VASP 6.6.1", "qualified_as": {"net spin moment": "in its own antiferromagnetic order"}, "values": {"magnetic order": "antiferromagnetic", "net spin moment": 0.0, "spin moment of U": 2.04}}, {"method": "optB86b-vdW", "program": "VASP 6.6.1", "qualified_as": {"net spin moment": "in its own antiferromagnetic order"}, "values": {"magnetic order": "antiferromagnetic", "net spin moment": 0.0, "spin moment of U": 1.66}}, {"method": "optB88-vdW", "program": "VASP 6.6.1", "qualified_as": {"net spin moment": "in its own antiferromagnetic order"}, "values": {"magnetic order": "antiferromagnetic", "net spin moment": 0.0, "spin moment of U": 1.82}}, {"method": "PBE+D3", "program": "our DFT code", "qualified_as": {"net spin moment": "in its own antiferromagnetic order"}, "values": {"magnetic order": "antiferromagnetic", "net spin moment": 0.0, "spin moment of U": 1.51}, "vCPU_hours": 0.57, "longest_run": "Our DFT code, PBE+D3 single point with band energies (6 atoms, 972 k-points, bands at 184 k-points, spin-polarised): 55 s on 4 vCPUs (AMD EPYC)"}, {"method": "rev-vdW-DF2", "program": "VASP 6.6.1", "qualified_as": {"net spin moment": "in its own antiferromagnetic order"}, "values": {"magnetic order": "antiferromagnetic", "net spin moment": 0.0, "spin moment of U": 1.66}}, {"method": "revPBE+D3", "program": "our DFT code", "qualified_as": {"net spin moment": "in its own antiferromagnetic order"}, "values": {"magnetic order": "antiferromagnetic", "net spin moment": 0.0, "spin moment of U": 1.46}, "vCPU_hours": 0.46, "longest_run": "Our DFT code, revPBE+D3 relaxation (6 atoms, 400 k-points, spin-polarised, 5 steps): 59 s on 4 vCPUs (AMD EPYC)"}, {"method": "rVV10", "program": "VASP 6.6.1", "qualified_as": {"net spin moment": "in its own antiferromagnetic order"}, "values": {"magnetic order": "antiferromagnetic", "net spin moment": 0.0, "spin moment of U": 1.71}}, {"method": "vdW-DF-cx", "program": "VASP 6.6.1", "qualified_as": {"net spin moment": "in its own antiferromagnetic order"}, "values": {"magnetic order": "antiferromagnetic", "net spin moment": 0.0, "spin moment of U": 1.58}}, {"method": "vdW-DF2", "program": "VASP 6.6.1", "qualified_as": {"net spin moment": "in its own antiferromagnetic order"}, "values": {"magnetic order": "antiferromagnetic", "net spin moment": 0.0, "spin moment of U": 2.17}}, {"method": "vdW-DF3-opt2", "program": "VASP 6.6.1", "qualified_as": {"net spin moment": "in its own antiferromagnetic order"}, "values": {"magnetic order": "antiferromagnetic", "net spin moment": 0.0, "spin moment of U": 1.65}}], "meta-GGAs": [{"method": "LAK", "program": "VASP 6.6.1", "qualified_as": {"net spin moment": "in its own antiferromagnetic order"}, "values": {"magnetic order": "antiferromagnetic", "net spin moment": 0.0, "spin moment of U": 2.26}}, {"method": "OFR2", "program": "VASP 6.6.1", "qualified_as": {"net spin moment": "in its own antiferromagnetic order"}, "values": {"magnetic order": "antiferromagnetic", "net spin moment": 0.0, "spin moment of U": 1.76}}, {"method": "revTPSS", "program": "VASP 6.6.1", "qualified_as": {"net spin moment": "in its own antiferromagnetic order"}, "values": {"magnetic order": "antiferromagnetic", "net spin moment": 0.0, "spin moment of U": 1.61}}, {"method": "r²SCAN", "program": "our DFT code", "qualified_as": {"magnetic order": "undecided", "net spin moment": "in its own antiferromagnetic order"}, "values": {"magnetic order": "antiferromagnetic", "net spin moment": 0.0, "spin moment of U": 2.15}, "vCPU_hours": 13, "longest_run": "Our DFT code, r²SCAN relaxation (24 atoms, 96 k-points, spin-polarised, 8 steps): 6.2 min on 16 vCPUs (AMD EPYC)"}, {"method": "r²SCAN", "program": "VASP 6.6.1", "qualified_as": {"net spin moment": "in its own antiferromagnetic order"}, "values": {"magnetic order": "antiferromagnetic", "net spin moment": 0.0, "spin moment of U": 2.11}}, {"method": "r²SCAN+D3", "program": "our DFT code", "qualified_as": {"magnetic order": "undecided"}, "caution": "Some of these results are doubtful; see the notes after them.", "values": {"magnetic order": "ferromagnetic", "net spin moment": 2.39, "spin moment of U": 2.09}, "vCPU_hours": 11, "longest_run": "Our DFT code, r²SCAN+D3 relaxation (12 atoms, 180 k-points, spin-polarised, 12 steps): 12 min on 16 vCPUs (AMD EPYC)", "notes_on_the_results": {"notes": ["Another order, which lay 1.4 meV per U above parallel spins in the rougher runs, has no final run on this state's structure. So their lead may be smaller, and none is counted."]}}, {"method": "r²SCAN+D4", "program": "our DFT code", "qualified_as": {"magnetic order": "undecided"}, "caution": "Some of these results are doubtful; see the notes after them.", "values": {"magnetic order": "ferromagnetic", "net spin moment": 2.4, "spin moment of U": 2.11}, "vCPU_hours": 9.9, "longest_run": "Our DFT code, r²SCAN+D4 relaxation (12 atoms, 180 k-points, spin-polarised, 12 steps): 7.2 min on 16 vCPUs (AMD EPYC)", "notes_on_the_results": {"notes": ["Another order, which lay 2.8 meV per U above parallel spins in the rougher runs, has no final run on this state's structure. So their lead may be smaller, and none is counted."]}}, {"method": "r²SCAN+rVV10", "program": "our DFT code", "qualified_as": {"magnetic order": "undecided"}, "caution": "Some of these results are doubtful; see the notes after them.", "values": {"magnetic order": "ferromagnetic", "net spin moment": 2.4, "spin moment of U": 2.11}, "vCPU_hours": 9.5, "longest_run": "Our DFT code, r²SCAN+rVV10 single point (24 atoms, 128 k-points, spin-polarised, light settings): 4.9 min on 16 vCPUs (AMD EPYC)", "notes_on_the_results": {"notes": ["Another order, which lay 2.8 meV per U above parallel spins in the rougher runs, has no final run on this state's structure. So their lead may be smaller, and none is counted."]}}, {"method": "SCAN", "program": "VASP 6.6.1", "qualified_as": {"net spin moment": "in its own antiferromagnetic order"}, "notes": ["In our first four compounds of uranium, SCAN in VASP lay unusually far from r²SCAN, by 0.6 to 0.9 eV per U and 3 to 5% in volume. We haven't checked whether that comes from the functional or from its PAW file, which was made for PBE."], "values": {"magnetic order": "antiferromagnetic", "net spin moment": 0.0, "spin moment of U": 2.01}}], "hybrid functionals": [{"method": "B3LYP", "program": "Our DFT code and perhaps", "qualified_as": {"magnetic order": "its energy against the other sort of order wasn't established"}, "values": {"magnetic order": "ferromagnetic", "net spin moment": 2.52, "spin moment of U": 2.36}, "vCPU_hours": 518, "longest_run": "Our DFT code, B3LYP relaxation, unfinished (24 atoms, 64 k-points, spin-polarised): 10 h on 32 vCPUs (Intel Xeon)"}, {"method": "HSE06", "program": "our DFT code", "qualified_as": {"magnetic order": "its energy against the other sort of order wasn't established", "net spin moment": "in its own antiferromagnetic order"}, "values": {"magnetic order": "antiferromagnetic", "net spin moment": 0.0, "spin moment of U": 2.33}, "vCPU_hours": 212, "longest_run": "Our DFT code, HSE06 relaxation (24 atoms, 64 k-points, spin-polarised, 5 steps): 1.9 h on 32 vCPUs (AMD EPYC)"}, {"method": "HSE06+D3", "program": "our DFT code", "qualified_as": {"magnetic order": "undecided"}, "values": {"magnetic order": "ferromagnetic", "net spin moment": 2.53, "spin moment of U": 2.23}, "vCPU_hours": 53, "longest_run": "Our DFT code, HSE06+D3 relaxation (12 atoms, 100 k-points, spin-polarised, 6 steps): 50 min on 16 vCPUs (AMD EPYC)"}, {"method": "HSEsol", "program": "our DFT code", "qualified_as": {"magnetic order": "its energy against the other sort of order wasn't established", "net spin moment": "in its own antiferromagnetic order"}, "values": {"magnetic order": "antiferromagnetic", "net spin moment": 0.0, "spin moment of U": 2.25}, "vCPU_hours": 222, "longest_run": "Our DFT code, HSEsol relaxation (24 atoms, 64 k-points, spin-polarised, 6 steps): 2.4 h on 32 vCPUs (Intel Xeon)"}, {"method": "PBE0", "program": "our DFT code", "qualified_as": {"magnetic order": "its energy against the other sort of order wasn't established", "net spin moment": "in its own antiferromagnetic order"}, "values": {"magnetic order": "antiferromagnetic", "net spin moment": 0.0, "spin moment of U": 2.34}, "vCPU_hours": 399, "longest_run": "Our DFT code, PBE0 relaxation (24 atoms, 64 k-points, spin-polarised, 7 steps): 5.2 h on 32 vCPUs (Intel Xeon)"}, {"method": "r²SCAN0", "program": "our DFT code", "qualified_as": {"magnetic order": "its energy against the other sort of order wasn't established", "net spin moment": "in its own antiferromagnetic order"}, "values": {"magnetic order": "antiferromagnetic", "net spin moment": 0.0, "spin moment of U": 2.46}, "vCPU_hours": 211, "longest_run": "Our DFT code, r²SCAN0 relaxation (24 atoms, 64 k-points, spin-polarised, 6 steps): 2.0 h on 32 vCPUs (AMD EPYC)"}, {"method": "r²SCANh", "program": "our DFT code", "qualified_as": {"magnetic order": "its energy against the other sort of order wasn't established", "net spin moment": "in its own antiferromagnetic order"}, "values": {"magnetic order": "antiferromagnetic", "net spin moment": 0.0, "spin moment of U": 2.33}, "vCPU_hours": 170, "longest_run": "Our DFT code, r²SCANh relaxation (24 atoms, 64 k-points, spin-polarised, 5 steps): 2.2 h on 32 vCPUs (AMD EPYC)"}]}, "without_a_value": [{"methods": ["r²SCAN in ABINIT"], "why": "Our set-up doesn't run it."}, {"methods": ["r²SCAN-L in VASP"], "why": "It gave no result. The electrons did not reach self-consistency."}], "notes_on_the_results": {"notes_on_several_methods": [{"methods": ["LDA", "BLYP", "PBE", "PBEsol in our DFT code", "revPBE", "RPBE", "BEEF-vdW", "optB86b-vdW", "optB88-vdW", "PBE+D3", "rev-vdW-DF2", "revPBE+D3", "rVV10", "vdW-DF-cx", "vdW-DF2", "vdW-DF3-opt2", "LAK", "OFR2", "revTPSS", "r²SCAN", "r²SCAN+D3", "r²SCAN+D4", "r²SCAN+rVV10", "SCAN", "B3LYP", "HSE06", "HSE06+D3", "HSEsol", "PBE0", "r²SCAN0", "r²SCANh"], "note": "The real moments on uranium, and their order, may be quite different, and in many such metals they vanish."}]}}